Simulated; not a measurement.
{"formula": "Ba2O(SO4)", "space_group": "C2/m", "property": "band gap under pressure", "method": {"name": "r²SCAN, from cells of slightly less and more volume with the shape and atoms relaxed, at 0 K", "program": "dft", "known_error": "In our tests of r²SCAN on nine mostly stiff crystals without moments, the gap's dE/d ln V was on average 1.0 eV from the measured one and its dE/dP 7 meV per GPa, though a soft crystal's error per GPa can be many times that."}, "notes": ["The remaining notes are on the crystal's structure and ground state.", "The gap in r²SCAN is typically 20 to 30% too narrow, by our tests."], "caution": "Some of these results are doubtful; see the notes after them.", "structure": {"cell": {"a": 14.367, "b": 5.845, "c": 7.504, "beta": 116.17}, "sites": [["Ba", "4i", 0.0224, 0, 0.2736], ["Ba", "4i", 0.3473, 0, 0.8906], ["S", "4i", 0.3315, 0, 0.3525], ["O", "4g", 0, 0.2479, 0], ["O", "4i", 0.221, 0, 0.3153], ["O", "4i", 0.3995, 0, 0.5679], ["O", "8j", 0.1489, 0.2918, 0.7412]], "relaxed_in": "r²SCAN", "starting_structure": "a calculated one from the Open Quantum Materials Database"}, "values": {"gap_slope_with_pressure_meV_per_GPa": 22.5, "gap_slope_with_log_volume_eV": -0.78, "least_direct_gap_slope_with_log_volume_eV": -0.95, "hydrostatic_bulk_modulus_GPa": 34.8}, "ground_state": {"method": "r²SCAN", "program": "dft", "energy_above_hull_meV_per_atom": 28, "band_gap_eV": 4.0, "magnetic_order": "none"}, "notes_on_the_results": {"notes": ["With 2% less and more volume (steps of 0.02 in ln V), and the shape and atoms relaxed, the pressure changes by +0.73 and −0.66 GPa, which is a bulk modulus of 34.8 GPa. Each 1% of volume changes a by 0.27%, b by 0.23% and c by 0.39%, and the angles too.", "The r²SCAN gap changes by +17 meV when squeezed and by −15 meV when stretched, so dE/d ln V is −0.78 eV and dE/dP is 22.5 meV per GPa.", "The least direct gap changes by +21 meV when squeezed and by −17 meV when stretched, so its dE/d ln V is −0.95 eV and its dE/dP is 27.4 meV per GPa.", "A slope of under 1 eV in the volume is within the method's error, so even its sign is unsure."]}, "run_times": {"this_property": ["r²SCAN relaxation in a fixed cell, 7 runs (16 atoms, 135 k-points): from 9 s (4 steps) to 21 s (6 steps) on 16 vCPUs, summing to 1.7 min.", "r²SCAN relaxation in a fixed cell, 2 runs (16 atoms, 135 k-points): 50 s (6 steps) and 52 s (7 steps) on 4 vCPUs (Intel Xeon).", "r²SCAN single point with band energies, 3 runs (16 atoms, 36 k-points, bands at 51 k-points): 7 s each on 16 vCPUs (AMD EPYC), summing to 21 s.", "Together these used 40 vCPU-minutes."]}}